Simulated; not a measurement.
{"formula": "CaMnGe", "space_group": "P4/nmm", "property": "effective masses", "method": {"name": "r²SCAN without spin–orbit coupling or phonons, as the bare bands' conductivity masses, averaged over each edge's carriers at 300 K", "program": "The DFT code and BoltzTraP2 26.3.1", "known_error": "We have no test on magnets, whose masses depend strongly on the functional."}, "notes": ["A carrier's mass is the harmonic mean over directions.", "The distance to the next band is the least at one k-point, among the states within 0.1 eV of the edge.", "Spin–orbit coupling splits a degenerate valence top, and can make the holes' density-of-states mass lighter.", "The moments are held in their order, which a real crystal may have lost at 300 K. Another order, even of nearly the same energy, can halve or double a heavy mass.", "The remaining notes are on the crystal's structure and ground state.", "r²SCAN can choose the wrong magnetic order, or give one to a crystal that really has none."], "caution": "Some of these results are doubtful; see the notes after them.", "values": {"electron_mass_mₑ": 0.6, "electron_masses_by_direction_mₑ": {"in the ab plane": 0.47, "along c": 1.5}, "electron_density_of_states_mass_mₑ": 0.77, "effective_density_of_conduction_states_at_300_K_per_cm3": 1.7e+19, "distance_to_the_next_conduction_band_of_its_spin_eV": 0.0, "hole_mass_mₑ": 0.4, "hole_masses_by_direction_mₑ": {"in the ab plane": 0.27, "along c": 8.2}, "hole_density_of_states_mass_mₑ": 1.4, "effective_density_of_valence_states_at_300_K_per_cm3": 4e+19, "distance_to_the_next_valence_band_of_its_spin_eV": 0.0}, "structure": {"origin_choice": 2, "cell": {"a": 4.24, "c": 7.13}, "sites": [["Ca", "2c", 0.25, 0.25, 0.3332], ["Mn", "2a", 0.75, 0.25, 0], ["Ge", "2c", 0.25, 0.25, 0.782]], "relaxed_in": "r²SCAN", "starting_structure": "a measured one from the Crystallography Open Database"}, "ground_state": {"method": "r²SCAN", "program": "dft", "energy_above_hull_meV_per_atom": 0, "magnetic_order": "antiferromagnetic"}, "notes_on_the_results": {"notes": ["Two bands of one spin meet at the valence top.", "The gap of these bands, 0.25 eV, is well under HSE06's, 0.56, but HSE06 can overstate the gaps of such compounds, so either may be the nearer.", "The real crystal may be a metal, without these band edges.", "The magnetic cell is twice as large as the crystal's primitive cell. That folds the bands, so the next band can be the same one, brought from another wavevector.", "The remaining notes are on the crystal's structure and ground state.", "Calculated moments can open a gap as narrow as this crystal's in one that is really a metal, as r²SCAN's do in TaSe₂, though a real gap may also be wider."]}, "run_times": {"this_property": ["r²SCAN single point with band energies, 7 runs (12 atoms, 324 k-points, spin-polarised): from 12 s (bands at 1 k-point) to 40 s (bands at 248 k-points) on 16 vCPUs (AMD EPYC), summing to 3.1 min.", "BoltzTraP2, band interpolation and Boltzmann transport (12 atoms, 18 bands, 628 irreducible k-points): 17 s on 4 vCPUs (AMD EPYC).", "Together these used 51 vCPU-minutes."]}}